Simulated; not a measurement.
{"formula": "C16H17NO3S2", "space_group": "P-1", "property": "Bader charges", "method": {"name": "r²SCAN+rVV10, with Bader's analysis of the density", "program": "our DFT code", "known_error": "In our tests on over 100 crystals, our DFT code's and VASP's mean charges of an element differed by 0.01 e in the median, and by about 0.3 e at most, in perchlorates, where our DFT code's match a calculation with all the electrons."}, "notes": ["Sites are numbered by element in the order of the structure's list, and are given only where an element's atoms differ by 0.05 e or more.", "A Bader charge is not an oxidation state: in a salt it's usually smaller, and in an alloy it also counts how the atoms share the space.", "Our own script averages the atoms' charges, and gives any maximum of the density on a bond between two like atoms of a non-metal or metalloid to those atoms.", "The remaining notes are on the crystal's structure and ground state.", "In a crystal of molecules, the gap in r²SCAN+rVV10 was typically 35 to 45% narrower than by G₀W₀ in our tests."], "values": {"mean_charges_e": {"C": 0.23, "H": 0.06, "O": -1.19, "N": -1.25, "S": 0.05}, "charges_of_unlike_sites_e": {"C1": 0.46, "C2": -0.01, "C3": 0.02, "C4": 0.31, "C5": 0.03, "C6": 0.01, "C7": 0.54, "C8": 0.0, "C9": 0.0, "C10": 0.43, "C11": -0.01, "C12": 1.5, "C13": -0.12, "C14": 0.0, "C15": 0.17, "C16": 0.32, "H1": 0.07, "H2": 0.04, "H3": 0.05, "H4": 0.01, "H5": 0.03, "H6": 0.06, "H7": 0.02, "H8": 0.1, "H9": 0.02, "H10": 0.04, "H11": 0.1, "H12": 0.09, "H13": 0.11, "H14": 0.07, "H15": 0.1, "H16": 0.12, "H17": 0.05, "O1": -1.17, "O2": -1.17, "O3": -1.24, "S1": 0.08, "S2": 0.02}, "mean_basin_volumes_Å3": {"C": 9.0, "H": 6.3, "O": 15.6, "N": 11.2, "S": 29.2}}, "structure": {"cell": {"a": 6.629, "b": 7.862, "c": 15.033, "alpha": 74.96, "beta": 88.9, "gamma": 78.01}, "sites": [["C", "2i", 0.0208, 0.3017, 0.399], ["C", "2i", 0.035, 0.9581, 0.6462], ["C", "2i", 0.0535, 0.329, 0.8432], ["C", "2i", 0.0656, 0.2728, 0.948], ["C", "2i", 0.0829, 0.173, 0.3494], ["C", "2i", 0.1529, 0.6979, 0.5478], ["C", "2i", 0.2073, 0.9586, 0.5926], ["C", "2i", 0.2179, 0.4425, 0.8183], ["C", "2i", 0.2666, 0.1814, 0.2974], ["C", "2i", 0.2611, 0.2261, 0.6238], ["C", "2i", 0.2664, 0.8278, 0.5437], ["C", "2i", 0.2977, 0.4517, 0.3436], ["C", "2i", 0.342, 0.0468, 0.2438], ["C", "2i", 0.368, 0.316, 0.2956], ["C", "2i", 0.3724, 0.1932, 0.0542], ["C", "2i", 0.392, 0.3436, 0.8894], ["H", "2i", -0.0135, 0.0605, 0.6827], ["H", "2i", 0.0362, 0.6293, 0.0221], ["H", "2i", 0.0263, 0.1417, 0.9763], ["H", "2i", 0.0928, 0.2083, 0.8178], ["H", "2i", 0.1014, 0.5989, 0.1828], ["H", "2i", 0.1069, 0.3008, 0.5978], ["H", "2i", 0.1588, 0.578, 0.8267], ["H", "2i", 0.1954, 0.5989, 0.5087], ["H", "2i", 0.2602, 0.1757, 0.6988], ["H", "2i", 0.2706, 0.4548, 0.7482], ["H", "2i", 0.3298, 0.9103, 0.2806], ["H", "2i", 0.3729, 0.3119, 0.6068], ["H", "2i", 0.4005, 0.8342, 0.5016], ["H", "2i", 0.4842, 0.431, 0.907], ["H", "2i", 0.5056, 0.3268, 0.2564], ["H", "2i", 0.5013, 0.0488, 0.2237], ["H", "2i", 0.4961, 0.2343, 0.8683], ["O", "2i", 0.1281, 0.4332, 0.397], ["O", "2i", 0.3276, 0.0819, 0.5821], ["O", "2i", 0.3714, 0.582, 0.3421], ["N", "2i", 0.2825, 0.2659, 0.9709], ["S", "2i", 0.1941, 0.1062, 0.136], ["S", "2i", 0.3794, 0.8183, 0.9217]], "relaxed_in": "r²SCAN+rVV10", "starting_structure": "a measured one from the Crystallography Open Database"}, "ground_state": {"method": "r²SCAN+rVV10", "program": "our DFT code", "energy_above_hull_meV_per_atom": 191, "magnetic_order": "none"}, "notes_on_the_results": {"notes": ["The remaining notes are on the crystal's structure and ground state.", "Its volume ends 6% smaller than in the measured structure from which it began. The calculation leaves out thermal and zero-point expansion."]}, "run_times": {"this_property": ["Our DFT code, r²SCAN+rVV10 single point with Bader charges (78 atoms, 60 k-points): 1.8 min on 16 vCPUs (Intel Xeon)."]}}